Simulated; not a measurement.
{"formula": "GdFe3(BO3)4", "space_group": "R32", "property": "relaxed structure and ground state", "method": {"name": "HSEsol", "program": "dft", "in_general": "The crystal is relaxed with density functional theory in a plane-wave PAW code, using HSEsol, a hybrid of PBEsol with a quarter of exact exchange at short range, with spin. DFT starts from a learned potential's guess (PET-MAD or PET-OMat) where that lies near the starting structure, and from the starting structure too where the guess goes far. A few collinear magnetic orders are tried wherever a moment survives, and the relaxation keeps the starting symmetry unless such an order lowers it. All this is at 0 K, for perfectly ordered crystals, without zero-point energy, spin–orbit coupling, a Hubbard U or long-range dispersion forces. Here r²SCAN relaxes each crystal first and searches its magnetic orders. HSEsol then relaxes it again on a coarser k-mesh, and its energy is corrected to the usual mesh by the change that r²SCAN shows between the two. In HSE06, where we tested it, that leaves an error of about 2 meV per atom in an insulator, and up to 20 in a metal. Where both functionals give a crystal no moments and a gap of over 0.15 eV, and r²SCAN shows that the coarser mesh displaces its structure, that is corrected in the same way.", "caveats": ["HSEsol keeps HSE06's screening length, which HSE06's authors chose partly by its agreement with 13 solids' measured band gaps, and this crystal may have been among them."]}, "values": {"volume_Å3_per_atom": 9.79, "density_g_per_cm3": 4.75, "formation_energy_eV_per_atom": -2.444, "band_gap_eV": 3.77, "least_direct_gap_eV": 3.78, "magnetic_order": "antiferromagnetic", "net_spin_moment_μB_per_formula_unit": 0.0, "largest_atomic_spin_moment_μB": 6.9}, "structure": {"cell": {"a": 9.5, "c": 7.515}, "sites": [["Gd", "3a", 0, 0, 0], ["Fe", "9d", 0.5492, 0, 0], ["B", "3b", 0, 0, 0.5], ["B", "9e", 0.4485, 0, 0.5], ["O", "9e", 0.5924, 0, 0.5], ["O", "9e", 0.8557, 0, 0.5], ["O", "18f", 0.0247, 0.2117, 0.1827]], "relaxed_in": "HSEsol", "starting_structure": "a measured one from the Crystallography Open Database", "before_relaxation": {"space_group": "R32", "cell": {"a": 9.52, "c": 7.544}, "sites": [["Gd", "3a", 0, 0, 0], ["Fe", "9d", 0.5499, 0, 0], ["B", "3b", 0, 0, 0.5], ["B", "9e", 0.4474, 0, 0.5], ["O", "9e", 0.5913, 0, 0.5], ["O", "9e", 0.8558, 0, 0.5], ["O", "18f", 0.0254, 0.2125, 0.1824]]}}, "measured": ["Measured at 297 K: a = 9.520 Å and c = 7.544 Å (Klimin et al., Acta Crystallographica B, 2005; COD 2100206). The relaxed volume is 0.8% smaller. In the measured cell, the relaxed fractional coordinates put every atom within 0.01 Å of its measured place."], "notes_on_the_results": {"notes": ["Relaxed GdFe₃(BO₃)₄: space group R32, 20 atoms in the primitive cell, 9.79 Å³ per atom, 4.75 g/cm³", "Neighbours: Gd has 6 O at 2.35 Å [distorted GdO₆ trigonal prism; 6 more O at 3.14 Å]. Fe has 6 O (2 at 1.95, 2 at 2.01 and 2 at 2.03 Å) [FeO₆ octahedron, angles 77 to 101°]. B1 and B2 have 3 O at 1.37 Å. O1 and O2 have 1 B at 1.37 Å and 2 Fe at 2.01 to 2.03 Å. O3 has 1 B at 1.37 Å, 1 Fe at 1.95 Å (B–O–Fe 131°) and 1 Gd at 2.35 Å. The shortest Fe–Fe distance is 3.16 Å and Gd–Fe 3.74 Å.", "Formation energy: −2.444 eV per atom, from ferromagnetic hcp Gd (space group P6_3/mmc), ferromagnetic bcc Fe (space group Im-3m), α-rhombohedral B (space group R-3m) and O₂ molecules.", "Magnetism: antiferromagnetic, with no net moment. Fe spins are opposed in all of the Fe–Fe pairs at 3.16 Å and in all at 4.35 Å. Gd spins are opposed in all of the Gd–Gd pairs at 6.03 Å and in none at 7.43 Å. The moments within atomic spheres, whose radii are about 0.4 of each atom's shortest bond and so grow with it, are Gd ±6.90, Fe ±4.04, O3 ±0.06 μB. r²SCAN searched the magnetic orders from ten collinear starts, and its best with opposed spins was then relaxed in HSEsol, as were parallel spins. In HSEsol it lies 12.6 meV per Gd or Fe atom below them. In r²SCAN itself, the best order with opposed spins lies 27 meV per Gd or Fe atom below parallel spins.", "r²SCAN had relaxed the crystal to 10.03 Å³ per atom.", "Band gap (HSEsol): 3.77 eV, indirect. The least direct gap is 3.78 eV. That is in the zone of the magnetic cell, which is twice as large as the crystal's primitive cell and folds its bands. On this structure r²SCAN's gap is 1.94 eV, and its least direct gap is 1.97 eV."]}, "run_times": {"this_calculation": ["r²SCAN single point, 11 runs (spin-polarised): from 10 s (20 atoms, 28 k-points, light settings) to 25 s (40 atoms, 16 k-points) on 4 vCPUs (AMD EPYC), summing to 2.7 min.", "r²SCAN single point, 7 runs (spin-polarised): from 10 s (40 atoms, 16 k-points, light settings) to 29 s (40 atoms, 108 k-points) on 16 vCPUs, summing to 1.9 min.", "r²SCAN relaxation, 2 runs (spin-polarised): 10 s (20 atoms, 54 k-points, 6 steps) and 33 s (40 atoms, 3×3×3 k-mesh, 5 steps) on 16 vCPUs (AMD EPYC).", "HSEsol single point, 4 runs (spin-polarised): from 76 s (20 atoms, 32 k-points) to 6.8 min (40 atoms, 16 k-points) on 16 vCPUs, summing to 15 min.", "PBEsol+U single point, 2 runs (spin-polarised): 10 s (40 atoms, 9 k-points) and 16 s (20 atoms, 3×3×3 k-mesh) on 4 vCPUs.", "HSEsol relaxation, 3 runs (spin-polarised, 5 steps): from 7.0 min (20 atoms, 32 k-points) to 22 min (40 atoms, 16 k-points) on 16 vCPUs (Intel Xeon), summing to 40 min.", "r²SCAN single point with band energies, 2 runs (40 atoms, 108 k-points, spin-polarised): 30 s (bands at 27 k-points) and 46 s (bands at 43 k-points) on 16 vCPUs (AMD EPYC).", "HSEsol single point with band energies (40 atoms, 3×3×3 k-mesh, bands at 2 k-points, spin-polarised): 4.8 min on 16 vCPUs (AMD EPYC).", "Together these used 17 vCPU-hours."]}}